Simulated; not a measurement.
{"fragment": "C2H5", "formula": "C2H5", "covered_by": "PhEt*, 2 in the cell, or 1.3 a nm²", "abbreviations": {"PhEt": "ethylbenzene, C8H10"}, "face": "Ru(0001)", "about": "Part of a network of reactions for the thermal atomic layer deposition of Ru on itself. The slab was cut from the crystal at rev-vdW-DF2's lattice (a = 2.711, c = 4.276 Å), and is 6.4 Å thick, with its lowest 50% of atoms held. In rev-vdW-DF2's tests of this slab with Cl, CO and an adatom, a finer k-mesh than the energies' moved an energy of adsorption by up to 0.01 eV (0.5%), a wider cell (where the site was the same) by 0.01 eV (0.6%), and more held layers by 0.07 eV (3.3%), where the percentages are of those energies' mean size.", "method": "Plane-wave PAW DFT in our DFT code. rev-vdW-DF2 made the structures and vibrations, from starts that learned potentials proposed, and r²SCAN+rVV10, optB88-vdW and RPBE are single points on those structures. optB88-vdW is close kin to rev-vdW-DF2, so their agreement shows little. RPBE has no dispersion, so it binds large fragments too weakly, to the slab and to each other. A star marks what is adsorbed. Energies are electronic, with no zero-point energy unless they say so. PET-MAD ran with D3 dispersion. The slab is Ru100, with its lowest 50 atoms held, in a cell of 1.59 nm² by 25 Å, with a dipole correction. Its k-mesh is 2×2 shifted for structures and 3×3 shifted for energies, which are extrapolated from a Gaussian smearing of 0.2 eV. Each energy had a search for lower electronic states. rev-vdW-DF2's also tested for a magnet, and the other methods have spin only where it found one. In a bond or a structure the slab's atoms are marked (s) and the layer's (l), and z is from the slab's highest atom under the layer alone. Atoms count as bonded within 1.22 times the sum of their covalent radii plus 0.1 Å, and hollows of different stacking aren't told apart. Wavenumbers are with the slab held still, so by the reduced mass the stretch of a bond to one of its atoms is too low, by up to about half where that atom is much the lighter. The layer is held still too, so the stretch of a heavy atom's bond to one of its light atoms can be several times too low. The layer's copies are spectators, and whatever the equation names is added to them. Every structure has that same count, which stay whole on the slab but are arranged anew, and its energy is taken against the layer alone, as its own search arranged it, which needn't be the lowest way. What is added can squeeze the spectators into the rest of a small cell, which can cost more than on a wide face at this coverage. Only a metal atom that is added, bare or in a complex, may bond to spectators, and not if one of its ligands is their like. Any other bond to one counts as another species, and so as another step. Whether such a layer would form, or last at a process's temperature, isn't tested here.", "the_layer_alone_in_rev-vdW-DF2": {"copies_by_their_bonds": {"C to 1 Ru (×5)": 2}}, "known_errors": ["Against 9 binding energies of H, O and small molecules on Ru, Rh and Ir, derived from measurements, the mean absolute error was 0.33 eV (29% of the mean size) in rev-vdW-DF2, 0.49 (43%) in r²SCAN+rVV10, 0.33 (29%) in optB88-vdW and 0.29 (25%) in RPBE. In rev-vdW-DF2, all of them were too strong. RPBE's error is mostly that of NH₃ and two alkanes, which it binds too weakly or not at all. In rev-vdW-DF2, 7 differences between them of over 0.2 eV (0.61 on average) were 25% off, and 100% had the right sign. So rev-vdW-DF2 missed our pass mark (0.2 eV and 25%, with differences under 50% off and 85% right in sign). Trends between faces are barely tested. No measured case had a halogen, a precursor or a large ligand, or was on Mo or a compound.", "That check is of clean faces. Among spectators only two values were checked, water's binding among O on Ru and CO's barrier to burning among O on Rh (with 0.44 of a layer, against the measured 0.5), and the mean absolute error was 0.18 eV (20% of the mean size) in rev-vdW-DF2, 0.33 (37%) in r²SCAN+rVV10, 0.18 (21%) in optB88-vdW and 0.27 (30%) in RPBE. These are too few for a pass.", "A lower arrangement may exist. A fragment that is no step's reactant has seldom had such a start.", "Of 161 random states and tops on covered faces, a search twice as long from another seed found one lower by over 0.1 eV for 29 (18%), by 1.12 eV at most, and only a higher one for 25. It found one for 1 of the 2 that had none.", "In 14 random cases with no spin in the narrower cells, VASP's r²SCAN+rVV10 gave the saddles' heights over their two ends within 0.008 eV of this program's on average (1.0% of their mean size), and 0.04 eV at worst."], "search": "The learned potential PET-MAD relaxed 73 starts, and then 32 changes to the lowest. Some were set aside, as a spectator broke up (6 starts); it bonded to a spectator (4 starts); it broke up (3 starts). Another learned potential relaxed the lowest again. DFT relaxed 4 of the proposed structures.", "reaction": "2 CH4(g) → C2H5* + 1.5 H2(g)", "its_energy_eV": {"covered": {"rev-vdW-DF2": 0.94, "r²SCAN+rVV10": 0.94, "optB88-vdW": 1.0, "RPBE": 1.9, "range": "0.96 eV, 80% of their mean size (0.06 eV without RPBE)", "signs": "agree"}, "clean": {"rev-vdW-DF2": 0.74, "r²SCAN+rVV10": 0.72, "optB88-vdW": 0.82, "RPBE": 1.64}}, "rise_from_the_clean_face_eV": {"rev-vdW-DF2": 0.2, "r²SCAN+rVV10": 0.22, "optB88-vdW": 0.17, "RPBE": 0.26, "range": "0.09 eV, 42% of their mean size (0.05 eV without RPBE)", "signs": "agree"}, "in_rev-vdW-DF2": {"bonded": "C to 3 Ru; H to 1 Ru (×2)", "bonded_on_the_clean_face": "C to 3 Ru; H to 1 Ru (×2)", "bonds_to_the_slab_Å": {"C1–Ru(s)": [2.19, 2.34, 2.35], "H2–Ru(s)": [1.91], "H3–Ru(s)": [1.92]}, "own_bonds_Å": {"C1–H2": 1.17, "C1–H3": 1.17, "C1–C4": 1.54, "C4–H5": 1.1, "C4–H6": 1.1, "C4–H7": 1.1}, "bader_charge_e": -0.32, "bader_charges_e": {"C1": -0.31, "H2": -0.03, "H3": -0.03, "C4": 0.04, "H5": 0.01, "H6": 0.01, "H7": -0.01}, "work_function_eV": {"the_layer_alone": 3.92, "with_it": 3.74}, "wavenumbers_cm-1": "102 125 191 201 305 323 580 940 972 973 1124 1333 1361 1393 1423 1430 2212 2227 2896 2977 3009", "to_the_nearest_spectators_Å": ["H6–H(l) 2.54", "H6–H(l) 2.93"], "structure_Å": "C1 0.00 0.00 1.65; H2 -1.09 -0.41 1.81; H3 -0.17 1.14 1.81; C4 0.72 -0.44 2.94; H5 0.80 -1.53 2.98; H6 1.73 -0.02 2.98; H7 0.16 -0.09 3.84; Ru(s) -1.45 -0.74 -0.04; Ru(s) 1.25 -0.71 0.00; Ru(s) -0.08 1.63 -0.04; H(l) 2.79 2.24 2.55; H(l) 4.41 -1.13 2.54"}, "notes": ["Some of the clean face's values are from a cell of another width."], "run_times": ["a search for a fragment's layers with the learned potential PET-MAD (208 atoms): 3,954 s on 16 vCPUs (AMD EPYC).", "anneals by molecular dynamics, and relaxations with a learned potential, and not DFT (136 atoms): 114 s on one shared H100.", "relaxations with a learned potential, and not DFT, 2 runs (136 to 143 atoms): 2 s each on one shared H100.", "rev-vdW-DF2 relaxation of a slab in our DFT code, 8 runs (136 to 143 atoms): 252 to 736 s each on 16 vCPUs (AMD EPYC, Intel Xeon).", "rev-vdW-DF2 single point on a slab in our DFT code, with a search for lower electronic states, 4 runs (136 to 143 atoms): 80 to 1,245 s each on 16 vCPUs (AMD EPYC).", "a search for a fragment's poses with the learned potential PET-MAD (107 atoms): 191 s on 16 vCPUs (AMD EPYC).", "a search for a fragment's poses among spectators with the learned potential PET-MAD (143 atoms): 765 s on 16 vCPUs (AMD EPYC).", "r²SCAN+rVV10 single point on a slab in our DFT code, with a search for lower electronic states, 2 runs (136 to 143 atoms): 437 to 643 s each on 16 vCPUs (AMD EPYC, Intel Xeon).", "optB88-vdW single point on a slab in our DFT code, with a search for lower electronic states, 2 runs (136 to 143 atoms): 120 to 258 s each on 16 vCPUs (AMD EPYC, Intel Xeon).", "RPBE single point on a slab in our DFT code, with a search for lower electronic states, 2 runs (136 to 143 atoms): 94 to 109 s each on 16 vCPUs (AMD EPYC, Intel Xeon).", "rev-vdW-DF2 force constants of an adsorbate by finite differences in our DFT code, 2 runs (143 atoms): 742 to 1,550 s each on 16 vCPUs (Intel Xeon)."]}